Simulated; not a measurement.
{"formula": "Na4CdP2", "space_group": "R-3m", "property": "surface energy and band edges", "of": {"face": "(1 0 -1 4)", "termination": "Na (out of NaP), with P (out of NaP) at 0.88 Å and Na at 1.60 Å beneath it as cut"}, "method": {"name": "r²SCAN+rVV10 on a slab, with HSE06 for the band edges that are marked so", "program": "dft", "known_error": "In our tests on ten faces, ionisation energies were on average 0.4 eV off in HSE06 and 0.8 in r²SCAN, and up to 1.1 and 1.7 too low (MgO), and seven faces' affinities 0.3 and 0.4 eV off on average, and up to 0.9 and 1.2; the surface energy is untested."}, "notes": ["The cut isn't flat, but goes round some atoms.", "The cut breaks 11.8 Na–P (2.87 to 2.99 Å) bonds per nm², for the two new faces together.", "The slab is bare and stoichiometric. A learned potential (PET-OMat) chose its cut and starting positions, from which r²SCAN+rVV10 relaxed it, with its middle held. A reconstruction may have been missed.", "The remaining notes are on the crystal's structure and ground state.", "The gap in r²SCAN+rVV10 is typically 20 to 30% too narrow, by our tests."], "values": {"surface_energy_J_per_m2": 0.44, "ionisation_energy_eV": 3.21, "electron_affinity_eV": 2.06, "ionisation_energy_hse06_eV": 3.42, "electron_affinity_hse06_eV": 1.96, "gap_at_face_eV": 1.15, "tensile_surface_stress_averaged_over_directions_N_per_m": 0.4, "outer_atoms_move_out_from_slab_middle_A": {"Na": 0.14}}, "structure": {"cell": {"a": 4.968, "c": 25.486}, "sites": [["Na", "6c", 0, 0, 0.2065], ["Na", "6c", 0, 0, 0.4057], ["Cd", "3a", 0, 0, 0], ["P", "6c", 0, 0, 0.0938]], "relaxed_in": "r²SCAN+rVV10", "starting_structure": "a calculated one from the Materials Project", "slab": {"atoms": 42, "thickness_A": 21.4, "surface_cell": {"a": 4.97, "b": 10.25, "gamma": 90.0}}}, "ground_state": {"method": "r²SCAN+rVV10", "program": "dft", "energy_above_hull_meV_per_atom": 19, "magnetic_order": "none"}, "run_times": {"this_property": ["The learned potential PET-OMat, first guess at the structure, which DFT may not use (7 atoms): 11 s on 4 vCPUs (AMD EPYC).", "The learned potential PET-OMat, screening and relaxations of candidate slabs, 3 runs (at most 128 atoms): from 58 s (1 face) to 5.0 min (14 faces) on 16 vCPUs (AMD EPYC), summing to 7.1 min.", "r²SCAN+rVV10 relaxation in a fixed cell (14 atoms, 16 k-points, cell with vacuum, 4 steps): 14 s on 4 vCPUs (AMD EPYC).", "r²SCAN+rVV10 relaxation in a fixed cell, 5 runs (cell with vacuum): from 7 s (21 atoms, 16 k-points, 2 steps) to 38 s (42 atoms, 8 k-points, 4 steps) on 16 vCPUs, summing to 1.9 min.", "r²SCAN+rVV10 single point, 7 runs: from 7 s (7 atoms, 75 k-points) to 26 s (28 atoms, 6 k-points, cell with vacuum) on 4 vCPUs (AMD EPYC), summing to 80 s.", "r²SCAN+rVV10 single point, 5 runs (cell with vacuum): from 7 s (28 atoms, 9 k-points) to 23 s (42 atoms, 10 k-points) on 16 vCPUs, summing to 83 s.", "r²SCAN+rVV10 single point with band energies, 3 runs (cell with vacuum): from 10 s (21 atoms, 25 k-points, bands at 12 k-points) to 44 s (42 atoms, 15 k-points, bands at 26 k-points) on 16 vCPUs (AMD EPYC), summing to 91 s.", "r²SCAN+rVV10 single point with band energies, 2 runs (7 atoms, bands at 1 k-point): 5 s (49 k-points) and 6 s (108 k-points) on 4 vCPUs (AMD EPYC).", "HSE06 single point with band energies (7 atoms, 108 k-points, bands at 2 k-points): 18 s on 16 vCPUs (AMD EPYC).", "HSE06 single point, 3 runs (cell with vacuum): from 11 s (14 atoms, 9 k-points) to 46 s (28 atoms, 9 k-points) on 16 vCPUs (AMD EPYC), summing to 96 s.", "Together these used 3.8 vCPU-hours.", "These runs were for 3 cuts of its faces together."]}}